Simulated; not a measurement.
{"formula": "CaSc3Zn4", "space_group": "P4/mmm", "property": "orbital make-up of the electronic states", "method": {"name": "r²SCAN, with Löwdin's projections of the states", "program": "our DFT code", "known_error": "In our tests on 61 crystals, our DFT code and VASP agreed within 0.05 eV on a centre and 1 point on a share nine times in ten, but another choice of orbitals often changes a share by 10 to 60% of itself, and typically moves a centre by 0.1 eV, or by 0.3 for an early metal's d and 0.7 for a metal's p."}, "notes": ["Our DFT code projects the states on free atoms' orbitals, made orthogonal by Löwdin's method, and our own script averages over energy, so counts and shares are approximate.", "A shell's centre is the mean energy of the middle 80% of its filled states, over all its element's atoms, and its marks are the means around their 10% and 90% points. Its count includes its share of the bonds, so a formally empty shell has one too.", "In our tests against measurement (in arXiv:1505.05245 and arXiv:2007.11150), r²SCAN put the d states of Zn and Cd 1.6 to 3.2 eV too high.", "Energies are from the Fermi level, and states are counted down to −17 eV. A shell may have gaps between its marks, so its centre is a mean and needn't be a level. Weight in a distant band can pull a mark far out, and the centre too.", "Densities of states are of both spins, and are converged to about 5%, except beside narrow peaks and in dips. Those at the Fermi level are averaged over about 0.1 eV, so beside a steep edge they take in its tail.", "The rest of the states lies in shells that aren't named, such as most elements' outer s, or in no orbital, as between the atoms. Most metals' empty p shells aren't projected on, so their neighbours' counts and shares take in part of that weight.", "The empty d shell of Ca is projected on for the shares, and not for the counts.", "The d shells of Ca and Sc are wide enough to take in part of the neighbours' states, so their weight in the filled states and at the Fermi level can be too high."], "structure": {"cell": {"a": 4.824, "c": 6.757}, "sites": [["Ca", "1a", 0, 0, 0], ["Sc", "1b", 0, 0, 0.5], ["Sc", "1c", 0.5, 0.5, 0], ["Sc", "1d", 0.5, 0.5, 0.5], ["Zn", "4i", 0, 0.5, 0.2705]], "relaxed_in": "r²SCAN", "starting_structure": "a calculated one from the Alexandria database"}, "values": {"filled_shells": {"Sc 3d": {"electrons_per_atom": 2.2, "centre_eV": -1.5, "lower_mark_eV": -4.5, "upper_mark_eV": -0.2}, "Zn 3d": {"electrons_per_atom": 9.9, "centre_eV": -7.24, "lower_mark_eV": -7.4, "upper_mark_eV": -7.1}}, "states_at_the_fermi_level_per_eV_per_atom": 0.65, "mean_states_per_eV_per_atom_in_ranges_from_the_fermi_level": {"−1.5 to 0 eV": 0.68, "−0.3 to 0 eV": 0.58, "0 to 0.3 eV": 0.67, "0 to 1.5 eV": 0.81}, "shares_at_the_fermi_level_percent": {"Sc 3d": 62, "Ca 3d": 10, "Zn 3d": 1, "the rest": 27}, "states_at_the_fermi_level_per_eV_per_atom_of_its_element": {"Ca 3d": 0.52, "Sc 3d": 1.06, "Zn 3d": 0.014}}, "ground_state": {"method": "r²SCAN", "program": "our DFT code", "energy_above_hull_meV_per_atom": 40, "magnetic_order": "none"}, "notes_on_the_results": {"notes": ["Within 1.5 eV of the Fermi level the density of states, per eV and atom and averaged over about 0.1 eV, is highest (1.60) at the upper end of that range. Within 1.5 eV of the Fermi level it is lowest (0.44) at +0.95 eV."]}, "run_times": {"this_property": ["Our DFT code, r²SCAN single point with density of states, 2 runs (8 atoms, 384 k-points, 1,960-point k-mesh for the density of states): 14 to 19 s each on 16 vCPUs (AMD EPYC).", "Of these, the runs added for the analysis of the shells (methods run: r²SCAN) used 5.1 vCPU-minutes.", "Of these, the runs added for the analysis of the Fermi level (methods run: r²SCAN) used 3.7 vCPU-minutes.", "A calculation may also rest on runs that weren't added for it."]}}